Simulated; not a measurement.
{"property": "core-level binding energies and their shifts (XPS)", "surface": "α-cristobalite SiO₂(101) with 4.9 single silanols per nm²", "species": "What this step leaves on the surface.", "step": "Co-reactant's ligand exchange, on α-cristobalite SiO₂(101) with 4.9 single silanols per nm²: first Si₂Cl₆ binds at O–H and loses Cl as HCl; and in this step NH₃ replaces the grafted group's Cl with NH₂, releasing HCl", "equation": "O–Si(SiCl₃)Cl₂* + NH₃ → O–Si(SiCl₃)Cl(NH₂)* + HCl", "notation": "A star marks what is bound to the surface. The atoms before a grafted atom count the surface's hydrogens that its ligands have taken, and it may be bonded to more. SiCl₃ is trichlorosilyl.", "molecules": ["Si₂Cl₆, hexachlorodisilane (HCDS)", "NH₃, ammonia", "HCl, hydrogen chloride"], "structure_from": "r²SCAN+rVV10 in our DFT code relaxed it, after a search with a learned potential. In that functional the step's energy is +0.15 eV, where a negative one is downhill. That doesn't show that the step occurs, and the product may have lower forms.", "series": ["Core levels after a step on several surfaces: first Si₂Cl₆ binds at X–H and loses Cl as HCl; and in this step NH₃ replaces the grafted group's Cl with NH₂, releasing HCl, changing the surface", "Core levels after a step on α-cristobalite SiO₂(101) with 4.9 single silanols per nm²: first a precursor of Si binds at O–H and loses Cl as HCl; and in this step NH₃ replaces the grafted group's Cl with NH₂, releasing HCl, changing the rest of the precursor", "Core levels after a step on α-cristobalite SiO₂(101) with 4.9 single silanols per nm²: first Si₂Cl₆ binds at O–H and loses Cl as HCl; and in this step NH₃ replaces the grafted group's L with NH₂, releasing HL, changing which ligand L reacts", "Core levels after a step on α-cristobalite SiO₂(101) with 4.9 single silanols per nm²: first Si₂Cl₆ binds at O–H and loses Cl as HCl; and in this step HY replaces the grafted group's Cl with Y, releasing HCl, changing the molecule HY"], "slab": "The slab was cut from the bulk crystal, with two sheets of tetrahedra. Its lowest layers are held at the bulk's places, and their cut bonds are capped with H. Its top was annealed with the learned potential PET-MAD-S 1.6, and r²SCAN+rVV10 then chose among several forms. Here its cell has 64 O, 34 Si, 17 H, 4 Cl and N in all, on 1.63 nm², which makes 0.61 of the added species per nm².", "definition": "A binding energy is the energy that takes one electron out of that atom's core shell, with the other electrons relaxed and the nuclei held, as in the main line of an X-ray photoelectron spectrum (XPS). It counts from the clean face's vacuum level, with the substrate's own lines held where they are on the clean face, as spectra are aligned in practice. A measured spectrum counts from the sample's Fermi level, and so lies several eV lower, so it's the distances between the lines here, the substrate's included, that compare with one. A shift is this line less the other, so that a positive one is a higher binding energy. Its initial-state part is the change in the depth of the shell's Kohn–Sham level without a hole, and its final-state part is the rest, which is negative where the hole is better screened. Satellites, multiplets and vibrations are left out.", "method": "Plane-wave PAW DFT in VASP 6.6.1, in r²SCAN, HSE06 and PBEsol, all on that one structure, with a cutoff of 450 eV, real-space projectors, Gaussian smearing of 0.05 eV, the Γ point, and the Coulomb kernel cut off across the vacuum. The PAW files are O, Si_GW, H, Cl_GW and N_GW. Each energy is the difference of two self-consistent total energies, with and without the hole (ΔSCF). The hole is spherical and has no spin, and the rest of the core is frozen. The runs have no spin. The electron leaves the slab. Our own classical correction turns the thin slab, with a hole in every cell, into a thick solid with one hole. It treats the hole as a charge in a layered dielectric (after Komsa and Pasquarello, Phys. Rev. Lett. 110, 095505, 2013), whose permittivity is the slab's own answer to a field in r²SCAN. With a hole the bands' fillings are held, with few or no empty bands, so VASP's warnings of too few bands and of their order are expected. The energy is minimised until a step gains under 3 meV, or for at most 16 steps (twice, if those still gain over 30), in PBEsol from the ground state's orbitals, and then in each other functional from the last one's. That aims at the state which grows out of the ground state, though where the hole pulls an empty level down, electrons can drift into it. Charges are Bader's, from critic2, and count the hole's own. They're only a rough guide to a shift, since a hole makes its atom's basin swell, and the border between two atoms of one element moves easily. So a species' gain of Bader electrons overstates what the hole draws from the slab, most of all where its atom is bonded to the surface. A bond here is a distance within about 0.4 Å of the sum of two covalent radii. For H that is 0.3 Å, so a line's fragment may be named without an H that bridges to the surface.", "scale": "The calculation gives only differences, so each functional is made to match one measured line of each element, which no shift depends on: Si 2p3/2 at 107.1 eV in SiH4 gas (our estimate from the 107.3 eV that Ozaki et al., 2016 give for Si 2p, which we take for the doublet's centre); Cl 2p3/2 at 207.39 eV in HCl gas (as given by Beach, 1985); N 1s at 405.52 eV in NH3 gas (as given by Jana and Herbert, 2023); O 1s at 539.9 eV in H2O gas (as given by Ozaki et al., 2016).", "known_errors": "Our lab check was on OH, water and small molecules on oxides, half of them on TiO₂. r²SCAN missed 14 measured shifts between two lines of one element in one sample by 0.30 eV on average, or 11% of their mean size (HSE06 by 0.31 eV and PBEsol by 0.29 eV), and by 1.1 at most, and had the right sign in 14 of the 14 of 0.2 eV or more. It missed 4 distances between lines of unlike elements by 0.34 eV on average, or 0.16% (HSE06 by 0.26 eV and PBEsol by 0.53 eV), and by 0.5 at most. That met our own marks. It had no case like this one, with such a species on this sort of substrate, so these values' errors may be larger. On the molecules by which we chose the PAW files, r²SCAN's shifts differed on average from those of all-electron PySCF, whose whole core relaxes, by 0.18 eV for Si (7%; 6 molecules; 0.11 eV in the final-state part alone), 0.09 eV for Cl (3%; 7 molecules; 0.03 eV in the final-state part alone), 0.04 eV for N (1%; 8 molecules; 0.02 eV in the final-state part alone) and 0.03 eV for O (2%; 8 molecules; 0.05 eV in the final-state part alone). In tests on a few insulators and semiconductors, a line moved by 0.03 eV on average and 0.16 at most with the holes twice as far apart, at the same coverage (21 holes, in PBEsol); by 0.03 eV on average and 0.10 at most with a thicker slab (9 holes, in PBEsol); by 0.01 eV on average and 0.08 at most with a finer k-mesh (15 holes, in PBEsol); by 0.03 eV on average and 0.13 at most with a cutoff of 600 eV and exact projectors (9 holes, in r²SCAN). Between our thin slabs of one compound, the distance of the substrate's own lines from each other varies by up to about 0.4 eV (0.7 in SrTiO₃). No shift of a surface species from a free molecule was checked against measurements, and such a one also has the error of the face's vacuum level. The lines are for this coverage, and include the field of the species in the other cells. In three PBEsol tests outside metals, a quarter of the coverage moved a line by 0.14 to 0.37 eV, or 14 to 27% of the species' change to the vacuum level. A line also depends on its structure: bonds 0.02 Å shorter moved one molecule's Hf 4f by 0.22 eV.", "substrate": {"about": "Its own lines are of a hole on one atom near the clean slab's middle, which is only 4 Å under its outermost atoms, moved by their initial-state shifts to the mean of that element's atoms there.", "binding_energy_eV": {"Si 2p3/2": {"r²SCAN": 108.64, "HSE06": 108.69, "PBEsol": 108.4}, "O 1s": {"r²SCAN": 537.97, "HSE06": 537.95, "PBEsol": 537.94}}, "electronic_permittivity_in_the_slab's_middle_in_r²SCAN": 2.2, "change_of_the_vacuum_level_from_the_clean_face's_in_r²SCAN_eV": -0.24}, "lines": [{"line": "Si 2p3/2", "atom": "Si1", "which_is": "Si in Cl4H2NSi2, bonded to N, Cl and Si, and to O of the surface", "atoms_like_it_with_itself": 1, "bond_lengths_ang": {"N": [1.72], "Cl": [2.05], "Si": [2.35], "surface O": [1.6]}, "height_over_the_clean_face's_outermost_heavy_atom_ang": 1.5, "binding_energy_eV": {"r²SCAN": 108.17, "HSE06": 108.26, "PBEsol": 108.03}, "shifts": [{"from": "the substrate's own line", "eV": {"r²SCAN": -0.48, "HSE06": -0.43, "PBEsol": -0.37}, "initial-state_part_in_r²SCAN_eV": 0.11, "final-state_part_in_r²SCAN_eV": -0.59}, {"from": "free Si2Cl6's Si bonded to 3 Cl and Si", "eV": {"r²SCAN": -1.02, "HSE06": -1.03, "PBEsol": -1.02}, "initial-state_part_in_r²SCAN_eV": -0.69, "final-state_part_in_r²SCAN_eV": -0.33}], "in_r²SCAN": {"bader_charge_without_and_with_the_hole_e": [2.53, 1.88], "species'_gain_of_bader_electrons_with_the_hole": 0.21, "correction_for_the_hole's_images_already_included_eV": 2.25}}, {"line": "Cl 2p3/2", "atom": "Cl2", "which_is": "Cl in Cl4H2NSi2, bonded to Si", "atoms_like_it_with_itself": 1, "bond_lengths_ang": {"Si": [2.05]}, "height_over_the_clean_face's_outermost_heavy_atom_ang": 2.4, "binding_energy_eV": {"r²SCAN": 205.72, "HSE06": 205.72, "PBEsol": 205.67}, "shifts": [{"from": "free Si2Cl6's Cl bonded to Si", "eV": {"r²SCAN": -0.74, "HSE06": -0.74, "PBEsol": -0.75}, "initial-state_part_in_r²SCAN_eV": -0.22, "final-state_part_in_r²SCAN_eV": -0.52}], "in_r²SCAN": {"bader_charge_without_and_with_the_hole_e": [-0.75, 0.02], "species'_gain_of_bader_electrons_with_the_hole": 0.09, "correction_for_the_hole's_images_already_included_eV": 2.28}}, {"line": "Cl 2p3/2", "atom": "Cl3", "which_is": "Cl in Cl4H2NSi2, bonded to Si", "atoms_like_it_with_itself": 3, "bond_lengths_ang": {"Si": [2.03]}, "height_over_the_clean_face's_outermost_heavy_atom_ang": 4.4, "binding_energy_eV": {"r²SCAN": 206.13, "HSE06": 206.15, "PBEsol": 206.07}, "shifts": [{"from": "free Si2Cl6's Cl bonded to Si", "eV": {"r²SCAN": -0.32, "HSE06": -0.32, "PBEsol": -0.35}, "initial-state_part_in_r²SCAN_eV": 0.15, "final-state_part_in_r²SCAN_eV": -0.47}], "in_r²SCAN": {"bader_charge_without_and_with_the_hole_e": [-0.73, 0.03], "species'_gain_of_bader_electrons_with_the_hole": 0.07, "range_of_the_like_atoms'_initial-state_shifts_from_this_one_eV": [0.0, 0.09], "correction_for_the_hole's_images_already_included_eV": 2.41}}, {"line": "N 1s", "atom": "N4", "which_is": "N in Cl4H2NSi2, bonded to 2 H and Si", "atoms_like_it_with_itself": 1, "bond_lengths_ang": {"H": [1.01, 1.02], "Si": [1.72]}, "hydrogen_bonds": ["accepted from O, 1.86 Å from the H", "donated to O, 2.20 Å from the H"], "height_over_the_clean_face's_outermost_heavy_atom_ang": 1.4, "binding_energy_eV": {"r²SCAN": 404.92, "HSE06": 404.95, "PBEsol": 404.91}, "shifts": [{"from": "free NH3's N bonded to 3 H", "eV": {"r²SCAN": -0.6, "HSE06": -0.57, "PBEsol": -0.61}, "initial-state_part_in_r²SCAN_eV": 1.38, "final-state_part_in_r²SCAN_eV": -1.98}], "in_r²SCAN": {"bader_charge_without_and_with_the_hole_e": [-1.64, -1.41], "species'_gain_of_bader_electrons_with_the_hole": 0.12, "correction_for_the_hole's_images_already_included_eV": 2.23}}, {"line": "Si 2p3/2", "atom": "Si5", "which_is": "Si in Cl4H2NSi2, bonded to 3 Cl and Si", "atoms_like_it_with_itself": 1, "bond_lengths_ang": {"Cl": [2.03, 2.04, 2.05], "Si": [2.35]}, "height_over_the_clean_face's_outermost_heavy_atom_ang": 2.6, "binding_energy_eV": {"r²SCAN": 108.77, "HSE06": 108.89, "PBEsol": 108.62}, "shifts": [{"from": "the substrate's own line", "eV": {"r²SCAN": 0.13, "HSE06": 0.2, "PBEsol": 0.22}, "initial-state_part_in_r²SCAN_eV": 0.89, "final-state_part_in_r²SCAN_eV": -0.76}, {"from": "free Si2Cl6's Si bonded to 3 Cl and Si", "eV": {"r²SCAN": -0.41, "HSE06": -0.4, "PBEsol": -0.43}, "initial-state_part_in_r²SCAN_eV": 0.09, "final-state_part_in_r²SCAN_eV": -0.5}], "in_r²SCAN": {"bader_charge_without_and_with_the_hole_e": [1.97, 1.35], "species'_gain_of_bader_electrons_with_the_hole": 0.08, "correction_for_the_hole's_images_already_included_eV": 2.32}}, {"line": "O 1s", "atom": "O6", "which_is": "surface O bonded to Si, and to Si of the species", "atoms_like_it_with_itself": 1, "bond_lengths_ang": {"Si": [1.61], "species Si": [1.6]}, "height_over_the_clean_face's_outermost_heavy_atom_ang": 0.0, "binding_energy_eV": {"r²SCAN": 538.09, "HSE06": 538.05, "PBEsol": 538.07}, "shifts": [{"from": "the substrate's own line", "eV": {"r²SCAN": 0.11, "HSE06": 0.1, "PBEsol": 0.13}, "initial-state_part_in_r²SCAN_eV": 0.28, "final-state_part_in_r²SCAN_eV": -0.17}], "in_r²SCAN": {"bader_charge_without_and_with_the_hole_e": [-1.62, -0.91], "correction_for_the_hole's_images_already_included_eV": 2.15}}], "agreement_of_the_functionals": {"shifts_whose_sign_they_agree_on": 8, "shifts_whose_sign_they_disagree_on": 0, "their_mean_span": "0.04 eV, or 9% of the shifts' mean size"}, "clean_face's_top_atoms'_binding_energies_in_r²SCAN_eV": ["O bonded to H and Si, 0.3 Å deep: 538.52", "Si bonded to 4 O, 1.4 Å deep: 108.74", "O bonded to 2 Si, 1.3 Å deep: 538.13", "Si bonded to 4 O, 1.8 Å deep: 108.64", "O bonded to 2 Si, 1.9 Å deep: 538.04", "Si bonded to 4 O, 2.3 Å deep: 108.73", "O bonded to 2 Si, 2.9 Å deep: 537.98", "Si bonded to 4 O, 2.9 Å deep: 108.63"], "structure": {"about": "In Å, with z along the outward normal. The atoms with lines are numbered, and the rest of the species and the slab's nearest atoms follow.", "cell_ang": [[12.857, 0.0, 0.0], [-2.052, 12.692, 0.0], [0.0, 0.0, 23.0]], "atoms": ["Si1 0.00 0.00 0.00", "Cl2 1.68 -0.72 0.93", "Cl3 0.08 2.19 2.95", "N4 -1.28 -1.14 -0.10", "Si5 -0.74 1.93 1.11", "O6 0.41 0.40 -1.50", "Cl -0.29 3.55 -0.07", "Cl -2.78 1.85 1.31", "H -1.02 -1.98 -0.60", "H -1.73 -1.40 0.77", "Si 0.54 1.17 -2.91", "H -2.60 -0.35 -1.14", "O 0.51 -3.08 -1.74", "O 0.74 0.05 -4.06", "O 1.78 2.19 -2.82", "H -3.13 2.98 -1.04", "O -0.83 1.96 -3.23", "H 1.41 -2.94 -1.40", "O -3.20 0.11 -1.77", "O -2.50 -1.91 -3.35", "O -3.66 3.68 -1.44", "O 2.89 -1.18 -3.24", "Si 0.39 -3.69 -3.25", "Si 1.73 -1.20 -4.36"]}, "run_times": ["the ground state of a slab in VASP, in PBEsol and then r²SCAN and then HSE06, with its answer to a field (120 atoms): 1,232 s on 16 vCPUs (Intel Xeon).", "a core hole of a slab in VASP, in PBEsol and then r²SCAN and then HSE06, 6 runs (120 atoms): 529 to 818 s each on 16 vCPUs (AMD EPYC, Intel Xeon)."]}